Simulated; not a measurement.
{"material": "Au₇In₃ with Ga on 2 of 18 In sites", "family": "alloyed compounds of solder joints and wire bonds", "design": {"compound": "Au7In3", "pad_additive": "none", "pad_percent": 20, "solder_additive": "Ga", "solder_percent": 10}, "method": "r²SCAN with PAW at 550 eV and 0.25 eV of Methfessel–Paxton smearing, on a k-mesh that stands for a block about 54 Å wide (80 Å for cells of up to eight atoms). The cell and atoms are relaxed within their starting symmetry, from a measured structure or a listed one that a learned potential may have relaxed. Additives sit where the learned potential PET-MAD, by relaxing candidates, finds them lowest. The elements and rivals were relaxed beforehand in the same way. Where a crystal has no moments and its bands overlap by under 0.4 eV, its gap is given too, in r²SCAN and HSE06, without spin–orbit coupling.", "check_against_measurements": {"summary": "For plain compounds the change of volume passed its check against diffraction, where differences between two missed by 1.6 percentage points (root mean square, 106 crystals), or 2.1 for those of Fe and Co (19). So did an additive's effect on it in alloys without Fe or Co, missing by 0.8 in 10 series. The heat was compared with calorimetry on 52 crystals, and on 11 additions, whose effects it missed by 3.7 kJ for each mole of atoms, against a bar of 2.5, and the energy above rivals is unchecked.", "properties": {"change of volume": {"bar": "missed, with an error in an additive's effect of 1.01 percentage points in alloys with Fe or Co, the only ones that missed, against a bar of 1 and 1.7 for predicting no change", "least_change_taken_as_resolved": "2.2 percentage points"}, "heat of reaction": {"bar": "missed, with an error in a change of 11 kJ for each mole of atoms, against a bar of 8 and 27 for predicting no change", "least_change_taken_as_resolved": "11.1 kJ/mol of atoms"}}}, "no_result": "The crystal did not come to rest.", "run_times": ["search of arrangements with the learned potential PET-MAD (60 atoms): 171 s on 16 vCPUs (AMD EPYC).", "r²SCAN relaxation of the cell (60 atoms): 5,032 s on 16 vCPUs (Intel Xeon).", "r²SCAN relaxation of the cell, 8 runs (60 atoms): 4,856 to 5,556 s each on 60 vCPUs (Intel Xeon)."]}